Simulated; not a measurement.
{"formula": "AgMnV2O7", "space_group": "C2", "property": "electronic permittivity and Born charges", "method": {"name": "HSE06 perturbation theory, with the ions held, on the structure from r²SCAN+U (U = 1.7 eV on Mn and 1 eV on V), in its magnetic order", "program": "dft", "known_error": "In our tests of HSE06 on 15 magnetic insulators, beside four in which it gave no value or didn't finish, the electronic permittivity was typically 6% from the measured one, and no crystal's mean error was much over 10%, except in two compounds of Eu, whose values were 20 and 51% too high."}, "notes": ["The indices and the reflectance, at normal incidence, hold well below the gap and above the vibrations, and the polarisability is by Clausius and Mossotti's relation. A single permittivity is a mean over directions, and the single index and the reflectance follow from the mean electronic permittivity. The principal indices are listed lowest first, and the birefringence is their spread.", "Tensors have x along a and y in the plane of a and b, and a Born tensor is that of the atom at its site's listed position, with a row for each direction of the field. An element's sites are numbered in the structure's order.", "The structure's stability wasn't tested in HSE06.", "The remaining notes are on the crystal's structure and ground state.", "In our tests on oxides, the gap in r²SCAN with a U missed measured ones by 0.5 eV on average, and was about as often too wide as too narrow.", "r²SCAN+U can choose the wrong magnetic order, or give one to a crystal that really has none."], "caution": "Some of these results are doubtful; see the notes after them.", "structure": {"cell": {"a": 7.399, "b": 8.299, "c": 4.862, "beta": 106.3}, "sites": [["Ag", "2a", 0, 0, 0], ["Mn", "2a", 0, 0.3985, 0], ["V", "4c", 0.2032, 0.7388, 0.4173], ["O", "2b", 0, 0.8189, 0.5], ["O", "4c", 0.1216, 0.2264, 0.2638], ["O", "4c", 0.1472, 0.5561, 0.257], ["O", "4c", 0.2299, 0.3659, 0.802]], "relaxed_in": "r²SCAN+U (U = 1.7 eV on Mn and 1 eV on V)", "starting_structure": "a calculated one from the Open Quantum Materials Database"}, "values": {"electronic_permittivity": 4.85, "refractive_index": 2.2, "principal_refractive_indices": [2.047, 2.204, 2.346], "birefringence": 0.299, "reflectance_below_the_gap": 0.141, "electronic_polarisability_Å3_per_formula_unit": 19.2, "electronic_permittivity_tensor": [[4.39, 0, 0.47], [0, 4.86, 0], [0.47, 0, 5.31]], "born_charges_e": [{"site": "Ag", "mean": 1.19, "tensor": [[1.03, 0, 0.22], [0, 1.35, 0], [0.15, 0, 1.19]]}, {"site": "Mn", "mean": 4.62, "tensor": [[3.96, 0, 0.84], [0, 4.57, 0], [0.38, 0, 5.34]]}, {"site": "V", "mean": 4.77, "tensor": [[4.92, -0.13, 0.3], [0.9, 4.34, 0.47], [0.08, 0.42, 5.06]]}, {"site": "O1", "mean": -2.37, "tensor": [[-5.15, 0, 1.17], [0, -0.83, 0], [1.32, 0, -1.12]]}, {"site": "O2", "mean": -2.36, "tensor": [[-1.86, 0.22, -1.75], [0.36, -1.26, 0.71], [-1.63, 0.68, -3.97]]}, {"site": "O3", "mean": -2.29, "tensor": [[-1.13, -0.65, -0.45], [-0.71, -3.8, -1.85], [-0.39, -2.05, -1.92]]}, {"site": "O4", "mean": -1.85, "tensor": [[-1.85, 0.63, 0.78], [0.92, -1.82, -1.14], [1.01, -1.09, -1.87]]}]}, "ground_state": {"method": "r²SCAN+U", "program": "dft", "energy_above_hull_meV_per_atom": 10, "magnetic_order": "ferromagnetic"}, "notes_on_the_results": {"notes": ["Where the gap without exact exchange is narrow or closed, as it is here, HSE06's electronic permittivity can be far off."]}, "run_times": {"this_property": ["HSE06 single point (11 atoms, 60 k-points, spin-polarised): 1.7 min on 16 vCPUs (AMD EPYC).", "HSE06 DFPT permittivity and Born charges with their ground state (11 atoms, 60 k-points, further k-points of its own for the field's response, spin-polarised): 2.5 min on 32 vCPUs (AMD EPYC).", "Together these used 1.8 vCPU-hours."]}}